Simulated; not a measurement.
{"formula": "Mn2Ti3Sn(PO4)6", "space_group": "R3", "property": "band gap", "method": {"name": "HSE06, without phonons or spin–orbit coupling, but for the values that name the coupling", "program": "dft", "known_error": "In our tests on 44 magnetic insulators of 3d metals, HSE06 missed the measured gap, mostly an edge of absorption, by 0.7 eV on average, and was usually too wide."}, "notes": ["The least direct gap is taken within one spin.", "HSE06 can hold up moments and open a false gap in a compound that is really a metal, as many with one d electron or a mixed valence are.", "That is with the moments along c, and is only an estimate, since a magnet's band edges may be other states in the two methods.", "Coordinates of k are in the reciprocal axes of the conventional cell.", "The remaining notes are on the crystal's structure and ground state.", "r²SCAN+U can choose the wrong magnetic order, or give one to a crystal that really has none."], "caution": "The crystal's structure or ground state is in some doubt; see the notes after the results.", "structure": {"cell": {"a": 8.671, "c": 21}, "sites": [["Mn", "3a", 0, 0, 0.0014], ["Mn", "3a", 0, 0, 0.4975], ["Ti", "3a", 0, 0, 0.139], ["Ti", "3a", 0, 0, 0.3495], ["Ti", "3a", 0, 0, 0.6389], ["Sn", "3a", 0, 0, 0.8517], ["P", "9b", -0.0023, 0.7064, 0.2446], ["P", "9b", 0.0403, 0.3675, 0.4111], ["O", "9b", 0.0009, 0.8123, 0.3039], ["O", "9b", 0.0149, 0.1776, 0.4154], ["O", "9b", 0.0238, 0.8381, 0.9199], ["O", "9b", 0.1381, 0.4578, 0.4731], ["O", "9b", 0.1414, 0.4651, 0.3523], ["O", "9b", 0.1411, 0.6789, 0.8511], ["O", "9b", 0.1615, 0.4787, 0.7408], ["O", "9b", 0.1618, 0.6837, 0.2401]], "relaxed_in": "r²SCAN+U (U = 1.7 eV on Mn and 1.4 eV on Ti)", "starting_structure": "a calculated one from the Materials Project"}, "values": {"band_gap_eV": 1.58, "gap_type": "between opposite spins", "valence_top_at": "zone-boundary point k = (0.5, 0, 0.5)", "conduction_bottom_at": "zone-boundary point k = (0, 0, 1.5)", "least_direct_gap_eV": 1.62, "least_direct_gap_at": "zone-boundary point k = (0, 0, 1.5)", "band_gap_with_spin_orbit_eV": 1.58, "sizes_of_the_largest_moments_within_atomic_spheres_μB": {"Mn": 4.37, "Ti": 0.69}}, "ground_state": {"method": "r²SCAN+U", "program": "dft", "energy_above_hull_meV_per_atom": 18, "band_gap_eV": 0.66, "band_gap_with_spin_orbit_eV": 0.65, "magnetic_order": "ferrimagnetic", "kind_of_order_is_decided_in_this_method": false}, "notes_on_the_results": {"notes": ["The valence top is in the spin of the positive moments, and the conduction bottom in the other.", "Spin–orbit coupling doesn't change the gap in r²SCAN+U on this structure, and so is taken not to change HSE06's.", "The remaining notes are on the crystal's structure and ground state.", "The magnetic order is undecided, since the lowest states are too close to rank with confidence."]}, "run_times": {"this_property": ["HSE06 single point with band energies (36 atoms, 16 k-points, bands at 3 k-points, spin-polarised): 2.0 min on 16 vCPUs (AMD EPYC)."]}}